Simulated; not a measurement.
{"formula": "ScCoB4", "space_group": "Pbam", "property": "Raman spectrum", "method": {"name": "harmonic modes at Γ, from force constants by perturbation theory in r²SCAN", "program": "The DFT code, with our own scripts for the modes and their symmetries", "known_error": "In our tests on 8 metals, half of 23 measured Raman lines were met within 2.1%, but three were 13 to 15% off."}, "notes": ["Only a few kinds of bond are examined in naming a mode's motion, so it may also stretch others.", "The lines' areas aren't calculated.", "The k-points can move a metal's low modes far: in our tests a denser mesh raised one by half in one metal, and made a large imaginary one real in another."], "caution": "Some of these results are doubtful; see the notes after them.", "values": {"lines_allowed_by_symmetry": 36, "strongest_line_cm-1": null, "strongest_line_percent_of_area": null, "strongest_line_efficiency_1e-9_per_cm_per_sr": null, "total_efficiency_1e-9_per_cm_per_sr": null, "lines": [{"frequency_cm-1": 141, "symmetry": "B2g", "kinetic_energy_and_motion": "Co 54%, Sc 26%, B 20%"}, {"frequency_cm-1": 189, "symmetry": "Ag", "kinetic_energy_and_motion": "Sc 54%, Co 36%"}, {"frequency_cm-1": 201, "symmetry": "B3g", "kinetic_energy_and_motion": "Co 92%"}, {"frequency_cm-1": 217, "symmetry": "B1g", "kinetic_energy_and_motion": "Co 63%, Sc 36%"}, {"frequency_cm-1": 223, "symmetry": "B2g", "kinetic_energy_and_motion": "Sc 68%, Co 28%"}, {"frequency_cm-1": 227, "symmetry": "B1g", "kinetic_energy_and_motion": "Sc 61%, Co 37%"}, {"frequency_cm-1": 234, "symmetry": "B3g", "kinetic_energy_and_motion": "Sc 98%"}, {"frequency_cm-1": 238, "symmetry": "Ag", "kinetic_energy_and_motion": "Co 54%, Sc 44%"}, {"frequency_cm-1": 244, "symmetry": "Ag", "kinetic_energy_and_motion": "Sc 80%, Co 18%"}, {"frequency_cm-1": 255, "symmetry": "B1g", "kinetic_energy_and_motion": "Sc 92%"}, {"frequency_cm-1": 288, "symmetry": "B1g", "kinetic_energy_and_motion": "Co 90%"}, {"frequency_cm-1": 290, "symmetry": "Ag", "kinetic_energy_and_motion": "Co 85%"}, {"frequency_cm-1": 412, "symmetry": "Ag", "kinetic_energy_and_motion": "B 90%"}, {"frequency_cm-1": 444, "symmetry": "B2g", "kinetic_energy_and_motion": "B 84%"}, {"frequency_cm-1": 448, "symmetry": "B3g", "kinetic_energy_and_motion": "B 99%"}, {"frequency_cm-1": 484, "symmetry": "B2g", "kinetic_energy_and_motion": "B 95%"}, {"frequency_cm-1": 498, "symmetry": "Ag", "kinetic_energy_and_motion": "B 96%"}, {"frequency_cm-1": 498, "symmetry": "B3g", "kinetic_energy_and_motion": "B 99%"}, {"frequency_cm-1": 529, "symmetry": "B1g", "kinetic_energy_and_motion": "B 99%"}, {"frequency_cm-1": 557, "symmetry": "B1g", "kinetic_energy_and_motion": "B 97%"}, {"frequency_cm-1": 578, "symmetry": "B2g", "kinetic_energy_and_motion": "B 98%"}, {"frequency_cm-1": 579, "symmetry": "B3g", "kinetic_energy_and_motion": "B 94%"}, {"frequency_cm-1": 587, "symmetry": "B3g", "kinetic_energy_and_motion": "B 98%"}, {"frequency_cm-1": 601, "symmetry": "B2g", "kinetic_energy_and_motion": "B 100%"}, {"frequency_cm-1": 611, "symmetry": "Ag", "kinetic_energy_and_motion": "B 99%; stretches B–B"}, {"frequency_cm-1": 667, "symmetry": "B1g", "kinetic_energy_and_motion": "B 99%; stretches B–B"}, {"frequency_cm-1": 731, "symmetry": "B1g", "kinetic_energy_and_motion": "B 100%; stretches B–B"}, {"frequency_cm-1": 754, "symmetry": "Ag", "kinetic_energy_and_motion": "B 100%; stretches B–B"}, {"frequency_cm-1": 809, "symmetry": "Ag", "kinetic_energy_and_motion": "B 100%; stretches B–B"}, {"frequency_cm-1": 843, "symmetry": "B1g", "kinetic_energy_and_motion": "B 100%; stretches B–B"}, {"frequency_cm-1": 889, "symmetry": "B1g", "kinetic_energy_and_motion": "B 100%; stretches B–B"}, {"frequency_cm-1": 926, "symmetry": "Ag", "kinetic_energy_and_motion": "B 100%; stretches B–B"}, {"frequency_cm-1": 954, "symmetry": "B1g", "kinetic_energy_and_motion": "B 100%; stretches B–B"}, {"frequency_cm-1": 958, "symmetry": "Ag", "kinetic_energy_and_motion": "B 100%; stretches B–B"}, {"frequency_cm-1": 991, "symmetry": "Ag", "kinetic_energy_and_motion": "B 100%; stretches B–B"}, {"frequency_cm-1": 993, "symmetry": "B1g", "kinetic_energy_and_motion": "B 100%; stretches B–B"}], "optical_modes_by_where_symmetry_allows_them": {"Raman": "12Ag + 12B1g + 6B2g + 6B3g", "infrared": "5B1u + 11B2u + 11B3u", "neither Raman nor infrared": "6Au"}}, "structure": {"cell": {"a": 5.757, "b": 11.142, "c": 3.204}, "sites": [["Sc", "4g", 0.13, 0.1497, 0], ["Co", "4g", 0.1363, 0.41, 0], ["B", "4h", 0.0215, 0.6936, 0.5], ["B", "4h", 0.1133, 0.5477, 0.5], ["B", "4h", 0.1353, 0.9684, 0.5], ["B", "4h", 0.2115, 0.814, 0.5]], "relaxed_in": "r²SCAN", "starting_structure": "a calculated one from the Materials Project"}, "ground_state": {"method": "r²SCAN", "program": "dft", "energy_above_hull_meV_per_atom": 0, "magnetic_order": "none"}, "notes_on_the_results": {"notes": ["In r²SCAN the crystal has no gap, so any laser would be in resonance.", "A separate calculation of its harmonic spectrum, by frozen waves, found no imaginary mode at its own wavevectors."]}, "run_times": {"this_property": ["r²SCAN DFPT Γ-point phonons with their ground state (24 atoms, 396 k-points): 1.7 h on 16 vCPUs (Intel Xeon)."]}}